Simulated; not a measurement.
{"formula": "V5P6O24Te", "space_group": "P1", "property": "band gap", "method": {"name": "HSE06, without phonons or spin–orbit coupling", "program": "dft", "known_error": "In our tests on seven magnetic oxides of Ti or V, HSE06's gap was 0.9 to 2.2 eV wider than the measured one."}, "notes": ["HSE06 can hold up moments and open a false gap in a compound that is really a metal, as many with one d electron or a mixed valence are.", "HSE06 with spin–orbit coupling isn't set up here for magnets.", "Spin–orbit coupling, which is left out, may change this gap.", "Coordinates of k are in the reciprocal axes of the conventional cell.", "The remaining notes are on the crystal's structure and ground state.", "r²SCAN+U can choose the wrong magnetic order, or give one to a crystal that really has none.", "With a U, an order of the d orbitals can distort a crystal far more than it really does."], "caution": "The crystal's structure or ground state is in some doubt; see the notes after the results.", "structure": {"cell": {"a": 8.371, "b": 8.372, "c": 8.42, "alpha": 62.2, "beta": 62.3, "gamma": 62.28}, "sites": [["V", "1a", 0, 0, 0], ["V", "1a", 0.1409, 0.1382, 0.1419], ["V", "1a", 0.4903, 0.4936, 0.495], ["V", "1a", 0.6397, 0.6376, 0.6413], ["V", "1a", 0.7898, 0.7836, 0.7853], ["P", "1a", 0.0752, 0.692, 0.3911], ["P", "1a", 0.1921, 0.5969, 0.8917], ["P", "1a", 0.3926, 0.0747, 0.697], ["P", "1a", 0.5996, 0.8851, 0.1928], ["P", "1a", 0.6928, 0.3892, 0.0748], ["P", "1a", 0.89, 0.1891, 0.5982], ["O", "1a", 0.0348, 0.6315, 0.8273], ["O", "1a", 0.0562, 0.202, 0.3984], ["O", "1a", 0.078, 0.556, 0.3166], ["O", "1a", 0.0777, 0.8886, 0.238], ["O", "1a", 0.1588, 0.7552, 0.9539], ["O", "1a", 0.2046, 0.3953, 0.0558], ["O", "1a", 0.2386, 0.0785, 0.8914], ["O", "1a", 0.2395, 0.6192, 0.4635], ["O", "1a", 0.3188, 0.0724, 0.563], ["O", "1a", 0.3894, 0.5711, 0.7364], ["O", "1a", 0.3968, 0.0504, 0.2083], ["O", "1a", 0.4618, 0.242, 0.621], ["O", "1a", 0.5524, 0.8803, 0.7219], ["O", "1a", 0.561, 0.3159, 0.0663], ["O", "1a", 0.5685, 0.7275, 0.3895], ["O", "1a", 0.611, 0.4561, 0.2423], ["O", "1a", 0.6353, 0.8262, 0.0332], ["O", "1a", 0.7223, 0.5488, 0.881], ["O", "1a", 0.7328, 0.3853, 0.5707], ["O", "1a", 0.7546, 0.9462, 0.1679], ["O", "1a", 0.8311, 0.0283, 0.6305], ["O", "1a", 0.8796, 0.7151, 0.5493], ["O", "1a", 0.8894, 0.2347, 0.0772], ["O", "1a", 0.9523, 0.1561, 0.7555], ["Te", "1a", 0.2986, 0.2881, 0.2927]], "relaxed_in": "r²SCAN+U (U = 1 eV on V)", "starting_structure": "a calculated one from the Materials Project"}, "values": {"band_gap_eV": 0.3, "gap_type": "direct", "valence_top_at": "zone-boundary point k = (0, 0.5, 0)", "conduction_bottom_at": "zone-boundary point k = (0, 0.5, 0)", "least_direct_gap_eV": 0.3, "band_gap_with_spin_orbit_eV": null, "sizes_of_the_largest_moments_within_atomic_spheres_μB": {"V": 2.23}}, "ground_state": {"method": "r²SCAN+U", "program": "dft", "energy_above_hull_meV_per_atom": 84, "band_gap_eV": 0.0, "band_gap_with_spin_orbit_eV": 0.0, "magnetic_order": "ferrimagnetic", "kind_of_order_is_decided_in_this_method": false}, "notes_on_the_results": {"notes": ["Both edges belong to the majority spin.", "The remaining notes are on the crystal's structure and ground state.", "The crystal's relaxation began in space group R3 with 36 atoms in the primitive cell, and didn't keep that symmetry.", "The magnetic order is undecided, since the lowest states are too close to rank with confidence.", "The ground state's Fermi level lies about 0.1 eV below a gap of about 1.1 eV, with 1 hole between them for every 36 atoms.", "The crystal comes out as a metal with its U, which suits insulators: a U favours moments, and an order of charges or orbitals that would open a gap can be missed."]}, "run_times": {"this_property": ["HSE06 single point with band energies, 3 runs (36 atoms, 48 k-points, spin-polarised): from 2.8 min to 6.2 min (both of those: bands at 8 k-points) on 32 vCPUs, summing to 12 min.", "PBEsol+U single point, 2 runs (36 atoms, 8 k-points, spin-polarised): 56 to 74 s each on 4 vCPUs (Intel Xeon).", "PBEsol+U search for the lowest filling of the orbitals (36 atoms, 8 k-points, spin-polarised, light settings): 2.8 min on 4 vCPUs (AMD EPYC).", "Together these used 6.6 vCPU-hours."]}}